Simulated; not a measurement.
{"formula": "Ba8Bi4OF2", "space_group": "I4/mmm", "property": "large polarons", "method": {"name": "r²SCAN+rVV10, by Fröhlich's model and Feynman's solution of it, from the band masses, the Born charges and the vibrations at Γ, with the response to a field in r²SCAN", "program": "dft", "known_error": "In our tests on six simple semiconductors and halides, the electrons' coupling lay within 20% of the value that follows from measurements in five (listed by Devreese, arXiv:cond-mat/0004497) and was half of it in CuCl (whose measured phonon we took from memory), and holes, edges of d or f bands and compounds of Pb, Bi or Po weren't tested."}, "notes": ["Spin–orbit coupling is left out. Where an edge is made of the levels of Bi, other than s levels, it can change that carrier's mass severalfold, and the other values change with the mass.", "Masses are in electron masses, at the polar phonons' energy from each band edge, and α is the Fröhlich coupling. The model leaves out short-range forces, which can trap a carrier whatever its α.", "Here k is in the reciprocal vectors of the cell that is given.", "The remaining notes are on the crystal's structure and ground state.", "Without spin–orbit coupling, the gap in r²SCAN+rVV10 of a compound of Pb, Bi or Po can be far wider than the real one, as it is in PbTe and Bi₂Te₃.", "With spin–orbit coupling a gap in r²SCAN+rVV10 is usually too narrow, so it needn't be nearer the real one than the gap without."], "caution": "Some of these results are doubtful; see the notes after them.", "values": {"electron_frohlich_coupling": null, "electron_polaron_binding_meV": null, "electron_polaron_mass_m_e": null, "hole_frohlich_coupling": null, "hole_polaron_binding_meV": null, "hole_polaron_mass_m_e": null, "mean_longitudinal_polar_phonon_meV": null}, "structure": {"cell": {"a": 5.23, "c": 38.302}, "sites": [["Ba", "4c", 0, 0.5, 0], ["Ba", "4d", 0, 0.5, 0.25], ["Ba", "4e", 0, 0, 0.0836], ["Ba", "4e", 0, 0, 0.3404], ["Bi", "4e", 0, 0, 0.1787], ["Bi", "4e", 0, 0, 0.4329], ["O", "2a", 0, 0, 0], ["F", "4e", 0, 0, 0.2714]], "relaxed_in": "r²SCAN+rVV10", "starting_structure": "a calculated one, made by putting other elements into a structure from the Materials Project or the Crystallography Open Database and relaxing it with the learned potential PET-OMat"}, "ground_state": {"method": "r²SCAN+rVV10", "program": "dft", "energy_above_hull_meV_per_atom": 7, "magnetic_order": "none"}, "notes_on_the_results": {"notes": ["A vibration at Γ is imaginary, at 82i cm⁻¹, so the crystal would distort. That vibration's kinetic energy is 62% O and 37% Ba.", "ε∞ is 8.28. What follows is for the undistorted crystal, and leaves out any vibration that stays imaginary with the long wave's own field. By the others, 1/ε∞ − 1/ε₀, as a mean over directions, is 0.0752. The longitudinal polar modes that screen most lie between 10 and 33 meV. One mean stands for them only roughly. Of all this, only ε∞ counts as a value.", "Electrons, at Γ: the conductivity mass is 0.62, and α uses ⟨√m⟩² = 0.84. Summed over the polar modes, α is 1.98, and with a mean phonon of 18 meV the length √(ħ/2mω) is 16.0 Å. The polaron is bound by 36.0 meV, and its mass is 1.2. With the band's anisotropy, the coupling is taken to add to the polaron's mass as α = 2.97 would in a round band. By direction and band, the masses run from about 0.38 to 16 or more, so one mass stands for them only roughly. None of these numbers for the electrons counts as a value, since the crystal would distort.", "Holes, at the zone-boundary point k = (0, 0, 1): the conductivity mass is 0.37, and α uses ⟨√m⟩² = 0.42, over 2 bands. Summed over the polar modes, α is 1.40, and with a mean phonon of 18 meV the length √(ħ/2mω) is 22.6 Å. The polaron is bound by 25.2 meV, and its mass is 0.53. With the band's anisotropy, the coupling is taken to add to the polaron's mass as α = 1.85 would in a round band. By direction and band, the masses run from about 0.13 to 2.8 or more, so one mass stands for them only roughly. None of these numbers for the holes counts as a value, since the crystal would distort.", "With so narrow a calculated gap, ε∞ and a light band's mass can be far off, and the polarons' values with them."]}, "run_times": {"this_property": ["r²SCAN+rVV10 finite-difference Γ-point phonons with their ground state (15 atoms, 81 k-points): 2.0 min on 16 vCPUs (AMD EPYC).", "r²SCAN DFPT permittivity and Born charges with their ground state (15 atoms, 81 k-points, 200-point k-mesh for the density and further k-points of its own for the field's response): 84 s on 16 vCPUs (AMD EPYC).", "r²SCAN+rVV10 single point with band energies, 2 runs (15 atoms, 49 k-points, bands at 49 k-points): 12 to 16 s each on 16 vCPUs.", "Together these used 62 vCPU-minutes."]}}